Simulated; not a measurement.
{"formula": "RbIO4", "space_group": "I4_1/a", "property": "large polarons", "method": {"name": "r²SCAN, by Fröhlich's model and Feynman's solution of it, from the band masses, the Born charges and the vibrations at Γ", "program": "dft", "known_error": "In our tests on six simple semiconductors and halides, the electrons' coupling lay within 20% of the value that follows from measurements in five (listed by Devreese, arXiv:cond-mat/0004497) and was half of it in CuCl (whose measured phonon we took from memory), and holes, edges of d or f bands and compounds of Pb, Bi or Po weren't tested."}, "notes": ["Spin–orbit coupling is left out. Where an edge is made of the levels of I, other than s levels, it can change that carrier's mass severalfold, and the other values change with the mass.", "Masses are in electron masses, at the polar phonons' energy from each band edge, and α is the Fröhlich coupling. The model leaves out short-range forces, which can trap a carrier whatever its α.", "Here k is in the reciprocal vectors of the cell that is given.", "The remaining notes are on the crystal's structure and ground state.", "The gap in r²SCAN is typically 20 to 30% too narrow, by our tests."], "structure": {"origin_choice": 2, "cell": {"a": 5.954, "c": 12.894}, "sites": [["Rb", "4a", 0, 0.25, 0.125], ["I", "4b", 0, 0.25, 0.625], ["O", "16f", 0.1263, 0.0386, 0.7027]], "relaxed_in": "r²SCAN", "starting_structure": "a measured one from the Crystallography Open Database"}, "values": {"electron_frohlich_coupling": 4.2, "electron_polaron_binding_meV": 121, "electron_polaron_mass_m_e": 2.1, "hole_frohlich_coupling": null, "hole_polaron_binding_meV": null, "hole_polaron_mass_m_e": null, "mean_longitudinal_polar_phonon_meV": 27}, "ground_state": {"method": "r²SCAN", "program": "dft", "energy_above_hull_meV_per_atom": 93, "magnetic_order": "none"}, "notes_on_the_results": {"notes": ["ε∞ is 2.56 and ε₀ is 5.33, and 1/ε∞ − 1/ε₀, as a mean over directions, is 0.202. The longitudinal polar modes that screen most lie between 12 and 109 meV. One mean stands for them only roughly.", "Electrons, at Γ: the conductivity mass is 0.76, and α uses ⟨√m⟩² = 0.75. Summed over the polar modes, α is 4.20, and with a mean phonon of 27 meV the length √(ħ/2mω) is 13.7 Å. The polaron is bound by 121 meV, and its mass is 2.1.", "Holes, at a point near k = (0.17, 0.19, 0): the conductivity mass is 11, and α uses ⟨√m⟩² = 13. Summed over the polar modes, α is 17.43, and with a mean phonon of 27 meV the length √(ħ/2mω) is 3.3 Å. The polaron is bound by 954 meV, and its mass is 19000. By direction and band, the masses run from about 4.4 to 32 or more, so one mass stands for them only roughly. The polaron's binding and mass are unsure, since so strongly coupled a carrier may well trap itself and hop, which a large polaron's model doesn't describe. None of these numbers for the holes counts as a value, since in some directions their band turns back short of the energy at which its mass is fitted, so that the fitted masses jump from one direction to the next.", "Each band within 0.12 eV of an edge is calculated out to 0.4 Å⁻¹ from it, and interpolated smoothly between the calculated directions. The conductivity mass is from the carriers' mean squared speed in those bands, by Boltzmann's weights. Their kT is set to two fifths of the phonons' energy, so that a parabolic band's current would be carried at that energy.", "For the coupling and the range of masses, a band is taken as a parabola in each direction, which understates α and the polaron's mass where it flattens further out. Where it doesn't reach the phonons' energy, the parabola is fitted where it comes nearest to that, and is rough. In the coupling, a split-off band counts by its Boltzmann factor at 300 K, or is left out if it's over 0.04 eV away and flat in some direction. A polaron's mass is the conductivity mass times the factor that Feynman's whole solution gives for the ellipsoid that best fits its band."]}, "run_times": {"this_property": ["r²SCAN DFPT Γ-point phonons, permittivity and Born charges with their ground state (12 atoms, 36 k-points, further k-points of its own for the field's response): 31 s on 16 vCPUs (Intel Xeon).", "r²SCAN single point with band energies, 2 runs (12 atoms, 36 k-points): 7 s (bands at 1 k-point) and 18 s (bands at 49 k-points) on 4 vCPUs (Intel Xeon).", "r²SCAN single point with band energies (12 atoms, 36 k-points, bands at 197 k-points): 7 s on 16 vCPUs (Intel Xeon).", "Together these used 12 vCPU-minutes."]}}